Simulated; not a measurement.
{"formula": "Tl4CdI6", "space_group": "P4/mnc", "property": "an insulator's quasiparticle gap, as photoemission measures it", "method": {"name": "G₀W₀, starting from the crystal as relaxed in r²SCAN+rVV10", "program": "dft", "settings": {"start": "r²SCAN"}, "as_run": ["G₀W₀ from r²SCAN, by the DFT code, on the structure that r²SCAN+rVV10 relaxed in the DFT code, with the screening's full dependence on frequency and without spin–orbit coupling or phonons."], "by_quantity": ["band gap, least direct gap: G₀W₀ from r²SCAN"], "in_general": "One step of many-body perturbation theory corrects a starting functional's band edges for screened exchange and correlation. Excitons, phonons and spin–orbit coupling, which usually lower absorption edges, are left out. Started from r²SCAN it averaged 0.1 eV above 24 simple solids' measured gaps, and started from HSE06 0.3, scattering by 0.2. From r²SCAN, shallow filled d levels left gaps too narrow, by 1.4 eV in CuCl and 0.5 in ZnO, probably partly because our basis is incomplete. The DFT code calculates the quasiparticle levels. Our own scripts extrapolate them in plane waves and k-points, interpolate the corrections onto the crystal's denser bands, and for heavy atoms may estimate spin–orbit coupling from its effect in r²SCAN."}, "notes": ["G₀W₀ from r²SCAN, by the DFT code, on the structure that r²SCAN+rVV10 relaxed in the DFT code, with the screening's full dependence on frequency and without spin–orbit coupling or phonons."], "values": {"band_gap_by_G₀W₀_from_r²SCAN_in_eV": 3.3, "least_direct_gap_by_G₀W₀_from_r²SCAN_in_eV": 3.3, "excess_of_the_least_direct_gap_over_the_band_gap_by_G₀W₀_from_r²SCAN_in_eV": 0}, "structure": {"cell": {"a": 9.102, "c": 9.706}, "sites": [["Tl", "8g", 0.1457, 0.6457, 0.25], ["Cd", "2a", 0, 0, 0], ["I", "4e", 0, 0, 0.2933], ["I", "8h", 0.1417, 0.3122, 0]], "relaxed_in": "r²SCAN+rVV10", "starting_structure": "a measured one from the Crystallography Open Database"}, "notes_on_the_results": {"notes": ["Band gap by G₀W₀: 3.30 eV, direct, at Γ.", "In r²SCAN without rVV10, G₀W₀'s two edge states lie 2.37 eV apart. With bare exact exchange in place of r²SCAN's exchange and correlation they would lie 7.5 eV apart, so screening takes back 4.2 eV. The quasiparticles' weights Z are 0.78 at the top and 0.81 at the bottom.", "Convergence: 8 k-points, with the screening and the empty bands cut off at 100 eV, give an unconverged 3.10 eV. Extrapolating the mesh, from 4 and 8 points, changes that by 0.00 eV. Extrapolating the basis, by runs with harder PAW files and cutoffs of up to 260 eV on a coarser mesh, and by a remainder that is fitted to higher cutoffs in small cells, changes it by +0.20 eV. The numerical error is about ±0.06 eV, mostly from the basis.", "Spin–orbit coupling narrows r²SCAN's gap by 0.39 eV, and with its effect on each edge G₀W₀ would give about 2.91 eV."], "on_the_method": {"caveats": ["The numerical error is about ±0.06 eV, mostly from the basis."], "uncertainty_of_the_calculation": {"band gap": "0.06 eV"}}}, "run_times": {"this_calculation": ["G₀W₀@r²SCAN quasiparticle energies with their ground state, 2 runs (22 atoms): 23 s (1 k-point, 2,171 bands, 105 eV screening cutoff) and 37 s (4 k-points, 2,000 bands, 100 eV screening cutoff) on 16 vCPUs.", "G₀W₀@r²SCAN quasiparticle energies with their ground state, 3 runs (22 atoms): from 46 s (2×2×2 k-mesh, 2,000 bands, 100 eV screening cutoff) to 4.5 min (1 k-point, 7,861 bands, 260 eV screening cutoff) on 60 vCPUs (AMD EPYC), summing to 6.3 min.", "G₀W₀@r²SCAN quasiparticle energies with their ground state (22 atoms, 1 k-point, 2,000 bands, 100 eV screening cutoff): 66 s on 4 vCPUs (AMD EPYC).", "r²SCAN single point, 2 runs (22 atoms): 15 s (3×3×3 k-mesh) and 28 s (54 k-points) on 4 vCPUs (AMD EPYC).", "r²SCAN single point with band energies (22 atoms, 3×3×3 k-mesh, bands at 52 k-points): 17 s on 16 vCPUs (AMD EPYC).", "r²SCAN single point with band energies (22 atoms, 3×3×3 k-mesh, bands at 5 k-points): 17 s on 4 vCPUs (AMD EPYC).", "r²SCAN+SOC single point with band energies (22 atoms, 3×3×3 k-mesh, with a search for the band edges over many further k-points): 61 s on 16 vCPUs (AMD EPYC).", "Together these used 7.1 vCPU-hours."]}}